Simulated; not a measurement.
{"formula": "MoSi2", "space_group": "P6_222", "property": "Seebeck coefficient against doping and temperature", "of": {"carriers": "electrons"}, "method": {"name": "Boltzmann equation at a constant relaxation time, on r²SCAN's bands with spin–orbit coupling", "program": "The DFT code and BoltzTraP2 26.3.1", "known_error": "In our tests on 18 doped crystals with gaps under 1 eV in r²SCAN, it missed 76 measured coefficients by 24 μV/K in the median, and nine in ten by under 100."}, "notes": ["BoltzTraP2 interpolated the bands from 115 k-points that symmetry leaves distinct, and misses further points near the edges by about 2 meV.", "In an intermetallic compound of a transition metal, HSE06 can make the gap far too wide.", "Each mass is that of one parabolic band with as many electrons and the same conductivity or Seebeck coefficient. Those are of the electrons alone, and count the undoped crystal's own among them.", "The values without an axis are for grains of all orientations side by side.", "While one sign of carrier conducts, the coefficient depends on how the relaxation time changes with energy, and not on its length. The second set of values has scattering in proportion to the density of states, which in doped crystals missed measurements by more, nearly always falling short, and sometimes had the wrong sign.", "The highest power factor is sought among the dopings of 10¹⁷ to 10²¹ per cm³ that give the coefficient the carriers' own sign, and leave the Fermi level within 0.5 eV of the gap.", "Doping only moves the Fermi level in the static crystal's bands, which is crude at 10²¹ per cm³. Phonon drag and polarons are left out, and whether the crystal can be so doped or so heated isn't calculated.", "The remaining notes are on the crystal's structure and ground state.", "A real form can lie above another if it is made at high pressure or temperature. DFT can also misrank two forms, as r²SCAN puts rutile above anatase, and hcp Co above bcc.", "In an intermetallic compound, boride, carbide or silicide of a transition metal, the gap in r²SCAN can be too wide as well as too narrow."], "caution": "Some of these results are doubtful; see the notes after them.", "structure": {"cell": {"a": 4.584, "c": 6.576}, "sites": [["Mo", "3c", 0.5, 0, 0], ["Si", "6i", 0.1639, 0.3278, 0]], "relaxed_in": "r²SCAN", "starting_structure": "a calculated one from the Materials Project"}, "values": {"net_doping_per_cm3": [1e+18, 1e+19, 1e+20, 1e+21], "seebeck_coefficient_microvolt_per_K": {"300 K": [-159, -270, -112, -25], "600 K": [-6, -76, -172, -63], "900 K": [29, 11, -121, -104]}, "seebeck_coefficient_with_scattering_by_density_of_states_microvolt_per_K": {"300 K": [-168, -220, -71, 25], "600 K": [-28, -77, -115, 19], "900 K": [4, -7, -77, -7]}, "seebeck_coefficient_by_axis_microvolt_per_K": {"a": {"300 K": [-185, -273, -114, -27], "600 K": [-38, -105, -177, -66], "900 K": [-12, -30, -144, -108]}, "c": {"300 K": [-101, -262, -108, -22], "600 K": [61, -13, -160, -56], "900 K": [109, 92, -63, -91]}}, "conductivity_over_relaxation_time_1e18_per_ohm_m_s": {"300 K": [0.16, 0.64, 5.9, 33], "600 K": [1.6, 1.7, 5.3, 29], "900 K": [4.6, 4.6, 5.8, 25]}, "conductivity_over_relaxation_time_by_axis_1e18_per_ohm_m_s": {"a": {"300 K": [0.16, 0.69, 6.4, 38], "600 K": [1.7, 1.8, 5.8, 33], "900 K": [4.6, 4.6, 6.2, 28]}, "c": {"300 K": [0.15, 0.55, 4.9, 24], "600 K": [1.6, 1.6, 4.3, 22], "900 K": [4.7, 4.6, 5.0, 18]}}, "undoped_seebeck_coefficient_microvolt_per_K": {"300 K": -20, "600 K": 2, "900 K": 31}, "undoped_seebeck_coefficient_with_scattering_by_density_of_states_microvolt_per_K": {"300 K": -59, "600 K": -22, "900 K": 6}, "undoped_seebeck_coefficient_by_axis_microvolt_per_K": {"a": {"300 K": -52, "600 K": -30, "900 K": -10}, "c": {"300 K": 46, "600 K": 69, "900 K": 111}}, "undoped_conductivity_over_relaxation_time_1e18_per_ohm_m_s": {"300 K": 0.14, "600 K": 1.6, "900 K": 4.6}, "undoped_conductivity_over_relaxation_time_by_axis_1e18_per_ohm_m_s": {"a": {"300 K": 0.15, "600 K": 1.7, "900 K": 4.6}, "c": {"300 K": 0.14, "600 K": 1.6, "900 K": 4.7}}, "undoped_carriers_of_each_sign_per_cm3": {"300 K": 1.2e+18, "600 K": 1.5e+19, "900 K": 5.2e+19}, "fermi_level_above_the_conduction_band_bottom_eV": {"300 K": [-0.06, -0.02, 0.08, 0.3], "600 K": [-0.07, -0.05, 0.05, 0.27], "900 K": [-0.07, -0.07, 0.0, 0.22]}, "conductivity_mass_in_electron_masses": {"300 K": [0.45, 0.45, 0.48, 0.85], "600 K": [0.52, 0.52, 0.55, 0.96], "900 K": [0.69, 0.69, 0.72, 1.2]}, "seebeck_mass_in_electron_masses": {"300 K": [0.88, 0.88, 0.89, 0.84], "600 K": [0.9, 0.9, 0.91, 1.1], "900 K": [1.0, 1.0, 1.0, 1.3]}, "highest_power_factor_over_relaxation_time_1e10_W_per_m_K2_s": {"300 K": 7.6, "600 K": 18, "900 K": 27}, "doping_at_that_power_factor_per_cm3": {"300 K": 7e+19, "600 K": 2e+20, "900 K": 7e+20}, "seebeck_coefficient_at_that_power_factor_microvolt_per_K": {"300 K": -139, "600 K": -137, "900 K": -120}, "gap_of_these_bands_eV": 0.15}, "ground_state": {"method": "r²SCAN", "program": "dft", "energy_above_hull_meV_per_atom": 30, "magnetic_order": "none"}, "notes_on_the_results": {"notes": ["The undoped crystal's own electrons and holes change the coefficient by 10 μV/K or more up to 10¹⁹ per cm³ at 300 K, up to 10²⁰ at 600 K and up to 10²⁰ at 900 K, and the second set's often at heavier doping and lower temperature too. Those values, of which some even have their sign reversed, hang on the gap, and on giving electrons and holes the same relaxation time. HSE06 gives these bands a gap of 0.54 eV.", "The bands have a gap of 0.15 eV, against a gap of 0.16 eV without spin–orbit coupling.", "Within 0.3 eV of their bottom, the conduction bands have minima at M (3 valleys). Valleys with a barrier of under 15 meV between them count as one.", "The undoped values hang on the gap, and the coefficient above all on the assumption that electrons and holes have the same relaxation time. At 600 K the two sets disagree even in its sign, so the bands alone don't settle it.", "The remaining notes are on the crystal's structure and ground state.", "The crystal lies 30 meV per atom above another structure of this formula, a measured one (COD 1010282) in space group I4/mmm."]}, "run_times": {"this_property": ["r²SCAN+SOC single point with band energies, 3 runs (9 atoms, 245 k-points): from 9 s (bands at 40 k-points) to 19 s (bands at 95 k-points) on 16 vCPUs (AMD EPYC), summing to 39 s.", "BoltzTraP2, band interpolation and Boltzmann transport (9 atoms, 12 bands, 115 irreducible k-points): 7 s on 4 vCPUs (AMD EPYC).", "BoltzTraP2, band interpolation and search for valleys (9 atoms, 12 bands, 115 irreducible k-points): 3 s on 4 vCPUs (AMD EPYC).", "Together these used 11 vCPU-minutes."]}}